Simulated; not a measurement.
{"formula": "SrCuSF", "space_group": "P4/nmm", "property": "point defect", "of": {"defect": "La on Sr's site"}, "method": {"name": "HSE06 supercell at one k-point, with the atoms held where r²SCAN left them after a search in PBEsol, and corrected for its size", "program": "VASP 6.6.1, with our DFT code for the band gap and the permittivities, and pydefect 0.10.1 for the correction", "known_error": "Twenty donors' levels were 0.13 eV from measured ones on average, but the eight deeper than 0.1 eV were 0.3 off and the worst 1.2."}, "notes": ["Charges from +1 to −1 were calculated, in a supercell of 64 atoms whose images lie 11.1 Å apart. There, at one mean-value k-point, away from Γ, VASP relaxed nine defect structures with PBEsol, and then, with r²SCAN, the best at each charge that the defect held. A relaxation stops, often at its first step in the second functional, once it is predicted to gain under 4 meV more in the first or 8 meV in the second, and that gain is counted. One that runs out of steps may have up to 50 meV left. The size correction (after Kumagai and Oba) uses a static permittivity of 10.9 to 13.3 by axis.", "Only the nearest neighbours are listed, so longer bonds may be left out.", "The remaining notes are on the crystal's structure and ground state.", "r²SCAN puts Cu's and Ag's filled d levels too high, so such a compound's gap is typically 0.6 to 1.1 eV too narrow, and can close."], "caution": "Some of these results are doubtful; see the notes after them.", "structure": {"origin_choice": 2, "cell": {"a": 3.935, "c": 8.664}, "sites": [["Sr", "2c", 0.25, 0.25, 0.3308], ["Cu", "2a", 0.75, 0.25, 0], ["S", "2c", 0.25, 0.25, 0.8396], ["F", "2b", 0.75, 0.25, 0.5]], "relaxed_in": "r²SCAN", "starting_structure": "a calculated one from the Materials Project"}, "values": {"host_band_gap_eV": 2.87, "stable_charges": null, "transition_levels": [{"charges": "+1/0", "above_valence_band_eV": null, "below_conduction_band_eV": null}]}, "ground_state": {"method": "r²SCAN", "program": "our DFT code", "energy_above_hull_meV_per_atom": 0, "magnetic_order": "none"}, "notes_on_the_results": {"notes": ["VASP then ran HSE06 on two of the defect's structures and on the perfect cell, with the atoms held. Those are the states that were stable in r²SCAN or might become so, with any other spin that lay lowest in PBEsol but that neither of the two could hold, and the hybrid hasn't tested any other charge. The valence-band top is the perfect cell's highest level, moved by r²SCAN's step from its k-point to the true top, and the gap of 2.9 eV is HSE06's by our DFT code.", "The study in r²SCAN has these doubts. At a charge of 0 the electron settles on La, whose empty 4f levels r²SCAN puts too low, so that charge's energy and levels aren't settled. The hybrid ran only on its structures, so a level beside a charge of 0 isn't settled here either.", "As the Fermi level rises through the gap, the defect's charge seems to go from +1 to 0. (+1/0) isn't settled: at a charge of 0, the study in r²SCAN, with self-interaction taken out, traps its electron, and the hybrid binds it less than that study does, and by under 0.6 eV if at all, on a structure from that study. It isn't known whether the defect can turn negative.", "Counting from the valence-band top, the study from r²SCAN's energies, in the same gap, has (+1/0) at 2.39 eV. That study's energy at a charge of 0 isn't plain r²SCAN's, whose self-interaction tends to spread a carrier. The trapped electron's energy is taken from its orbital, as calculated in the same structure without that carrier. Not all of that study's levels are settled.", "At a charge of +1, it has 4 F at 2.44 Å and 4 S at 3.06 Å, where Sr had 4 F at 2.45 Å and 4 S at 3.15 Å.", "With self-interaction taken out, the study in r²SCAN traps an electron 0.48 eV from the conduction-band bottom, at a charge of 0. Methods can differ by half an eV or more on such a carrier, even on one structure.", "Where La has a partly filled d or f shell, its levels are less sure, since its structures and spins come from semilocal functionals, and a hybrid too can misplace such a shell. At a charge of −1 the extra electrons spread widely from each of the search's usual starting structures that settled in PBEsol, whose conduction band lies too low. So three distorted starting structures were relaxed again at a k-point where that band lies 0.39 eV higher. None gave a settled structure with those electrons localised in the gap. A DX centre isn't ruled out.", "These further numbers aren't settled. A state at a charge of 0 isn't counted, since a carrier is bound less than in r²SCAN with its self-interaction taken out. If it is counted, then by HSE06's own states, at +1 and 0, (+1/0) lies 0.17 eV inside the conduction band.", "No starting structure put a second electron into the first one's distortion, so a state with two may lie lower than any here, which would deepen its level or add one.", "HSE06 often makes so wide a gap too narrow, by a few tenths of an eV or, in the widest, by over 2 eV, so levels may lie further from one edge or both than is given, and one just inside the true gap may be missed."]}, "run_times": {"this_property": ["Our DFT code, r²SCAN single point (8 atoms, 64 k-points): 7 s on 4 vCPUs (AMD EPYC).", "Our DFT code, HSE06 single point (8 atoms, 64 k-points): 14 s on 16 vCPUs (AMD EPYC).", "Our DFT code, r²SCAN single point with band energies (8 atoms, 128 k-points, bands at 4 k-points): 9 s on 4 vCPUs (AMD EPYC).", "Our DFT code, r²SCAN DFPT Γ-point phonons, permittivity and Born charges with their ground state (8 atoms, 100 k-points, further k-points of its own for the field's response): 30 s on 16 vCPUs (AMD EPYC).", "pydefect, finite-size charge corrections, 15 runs: 2 to 4 s each on 4 vCPUs, summing to 36 s.", "Its runs, timed or not, include those on the perfect crystal, and the semilocal search for the defect's structures."]}}